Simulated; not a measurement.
{"formula": "Er2O2(CN2)", "space_group": "P-3m1", "property": "Seebeck coefficient against doping and temperature", "of": {"carriers": "electrons"}, "method": {"name": "Boltzmann equation at a constant relaxation time, on r²SCAN's bands with spin–orbit coupling", "program": "VASP 6.6.1 and BoltzTraP2 26.3.1", "known_error": "In our only tests with gaps over 1 eV in r²SCAN, on three oxides and TiCoSb, whose gaps reach 2.2 eV, it fell short of all 14 measured coefficients, typically by a third."}, "notes": ["The bands are VASP's, with its own PAW files, since our DFT code can't give spin–orbit coupling with the PAW files that we made to hold 4f in the core. So their gap without the coupling can differ from the ground state's.", "BoltzTraP2 interpolated the bands from 138 k-points that symmetry leaves distinct, and misses further points near the edges by about 1 meV.", "Each mass is that of one parabolic band with as many electrons and the same conductivity or Seebeck coefficient.", "The values without an axis are for grains of all orientations side by side.", "While one sign of carrier conducts, the coefficient depends on how the relaxation time changes with energy, and not on its length. The second set of values has scattering in proportion to the density of states, which in doped crystals missed measurements by more, nearly always falling short, and sometimes had the wrong sign.", "Doping only moves the Fermi level in the static crystal's bands, which is crude at 10²¹ per cm³. Phonon drag and polarons are left out, and whether the crystal can be so doped or so heated isn't calculated.", "The remaining notes are on the crystal's structure and ground state.", "Er is calculated as trivalent, with its 4f electrons held in the core, so their moment and levels are left out. Its PAW file is pslibrary's, regenerated with an added f projector that was set by agreement with VASP.", "The gap in r²SCAN is usually too narrow, but the 4f levels that are left out, above all Pr's and Tb's, can really lie inside a wide gap, and make the real one narrower still."], "values": {"net_doping_per_cm3": [1e+18, 1e+19, 1e+20, 1e+21], "seebeck_coefficient_microvolt_per_K": {"300 K": [-451, -258, -97, -38], "600 K": [-548, -352, -171, -74], "900 K": [-614, -417, -230, -106]}, "seebeck_coefficient_with_scattering_by_density_of_states_microvolt_per_K": {"300 K": [-397, -207, -58, 34], "600 K": [-487, -291, -113, 11], "900 K": [-541, -343, -156, -11]}, "seebeck_coefficient_by_axis_microvolt_per_K": {"a": {"300 K": [-454, -260, -101, -39], "600 K": [-554, -357, -177, -77], "900 K": [-622, -424, -238, -110]}, "c": {"300 K": [-442, -248, -82, -26], "600 K": [-521, -324, -136, -40], "900 K": [-570, -373, -182, -66]}}, "conductivity_over_relaxation_time_1e18_per_ohm_m_s": {"300 K": [0.04, 0.4, 3.8, 27], "600 K": [0.037, 0.37, 3.5, 26], "900 K": [0.034, 0.33, 3.2, 24]}, "conductivity_over_relaxation_time_by_axis_1e18_per_ohm_m_s": {"a": {"300 K": [0.048, 0.48, 4.7, 37], "600 K": [0.046, 0.46, 4.5, 36], "900 K": [0.043, 0.43, 4.2, 34]}, "c": {"300 K": [0.023, 0.23, 1.9, 5.7], "600 K": [0.019, 0.19, 1.6, 5.6], "900 K": [0.014, 0.14, 1.3, 5.4]}}, "fermi_level_above_the_conduction_band_bottom_eV": {"300 K": [-0.07, 0.0, 0.1, 0.38], "600 K": [-0.2, -0.08, 0.07, 0.35], "900 K": [-0.35, -0.17, 0.03, 0.32]}, "conductivity_mass_in_electron_masses": {"300 K": [0.71, 0.71, 0.75, 1.0], "600 K": [0.76, 0.76, 0.8, 1.1], "900 K": [0.84, 0.84, 0.88, 1.2]}, "seebeck_mass_in_electron_masses": {"300 K": [0.72, 0.72, 0.75, 1.3], "600 K": [0.76, 0.77, 0.8, 1.3], "900 K": [0.85, 0.85, 0.89, 1.3]}, "highest_power_factor_over_relaxation_time_1e10_W_per_m_K2_s": {"300 K": 3.8, "600 K": 14, "900 K": 28}, "doping_at_that_power_factor_per_cm3": {"300 K": 1e+21, "600 K": 1e+21, "900 K": 1e+21}, "seebeck_coefficient_at_that_power_factor_microvolt_per_K": {"300 K": -38, "600 K": -74, "900 K": -106}, "with_a_coefficient_of_at_least_100_microvolt_per_K": {"highest_power_factor_over_relaxation_time_1e10_W_per_m_K2_s": {"300 K": 3.7, "600 K": 11}, "doping_at_that_power_factor_per_cm3": {"300 K": 6e+19, "600 K": 3e+20}, "seebeck_coefficient_at_that_power_factor_microvolt_per_K": {"300 K": -130, "600 K": -101}}, "gap_of_these_bands_eV": 4.39}, "structure": {"cell": {"a": 3.656, "c": 8.11}, "sites": [["Er", "2d", "1/3", "2/3", 0.3237], ["C", "1a", 0, 0, 0], ["O", "2d", "1/3", "2/3", 0.6025], ["N", "2c", 0, 0, 0.1512]], "relaxed_in": "r²SCAN", "starting_structure": "a calculated one from the Materials Project"}, "ground_state": {"method": "r²SCAN", "program": "our DFT code", "energy_above_hull_meV_per_atom": 0, "magnetic_order_without_4f_moments": "none"}, "notes_on_the_results": {"notes": ["The bands have a gap of 4.39 eV, against a gap of 4.41 eV without spin–orbit coupling. The 4f electrons of Er are held in the core. That leaves out their moments, which would scatter the carriers, and their levels, which may lie in the gap and trap them.", "Within 0.3 eV of their bottom, the conduction bands have minima at Γ (one valley).", "The highest power factor is sought among the dopings of 10¹⁷ to 10²¹ per cm³ that give the coefficient the carriers' own sign, and leave the Fermi level within 0.5 eV of the gap. At 300, 600 and 900 K it is still rising at one of those limits. At 300 and 600 K its coefficient is under 100 μV/K in size, so the carriers' own conduction of heat would leave a poor thermoelectric.", "The remaining notes are on the crystal's structure and ground state.", "An estimate puts this formula's other structure higher. It rests on a stored DFT result in VASP's r²SCAN, shifted by a fit to the scale of our DFT code's r²SCAN. Only the shift depends on a structure that a learned potential relaxed."]}, "run_times": {"this_property": ["VASP, r²SCAN single point, 2 runs (7 atoms): 37 s (75 k-points, light settings) and 76 s (243 k-points) on 4 vCPUs (AMD EPYC).", "VASP, r²SCAN single point with band energies, 3 runs (7 atoms, 144 k-points): from 53 s (bands at 21 k-points) to 1.9 min (bands at 154 k-points) on 4 vCPUs (AMD EPYC), summing to 3.7 min.", "VASP, r²SCAN+SOC single point with band energies, 2 runs (7 atoms, 144 k-points): 4.4 min (bands at 58 k-points) and 6.1 min (bands at 104 k-points) on 16 vCPUs (AMD EPYC).", "BoltzTraP2, band interpolation and Boltzmann transport (7 atoms, 10 bands, 138 irreducible k-points): 7 s on 4 vCPUs (AMD EPYC).", "BoltzTraP2, band interpolation and search for valleys (7 atoms, 10 bands, 138 irreducible k-points): 3 s on 4 vCPUs (AMD EPYC).", "Together these used 3.2 vCPU-hours."]}}